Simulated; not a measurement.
{"formula": "RbAgMg2Br6", "space_group": "C2/c", "property": "relaxed structure and formation energy", "method": {"name": "r²SCAN+rVV10", "program": "dft"}, "notes": ["The hull is built from a list of measured and predicted phases of these elements, in the same method. Most of those were relaxed by a learned potential and then loosely by DFT, which in a few left the potential's cell as it was.", "In our tests the cohesive energies of 22 transition metals missed by 0.4 eV per atom on average, and a compound carries its elements' errors in proportion.", "A label such as Br1 counts that element's sites, in the structure's order.", "The formation energy is relative to bcc Rb, fcc Ag, hcp Mg and solid Br₂.", "Our list of phases has no other structure of this formula, so none was compared.", "r²SCAN+rVV10 puts Cu's and Ag's filled d levels too high, so such a compound's gap is typically 1 to 2 eV too narrow, and can close."], "caution": "Some of these results are doubtful; see the notes after them.", "values": {"formation_energy_eV_per_atom": -1.417, "energy_above_hull_meV_per_atom": 107, "cohesive_energy_eV_per_atom": 3.07, "band_gap_eV": 3.57, "gap_is_direct": true, "least_direct_gap_eV": 3.57, "density_g_per_cm3": 3.6, "volume_Å3_per_atom": 33.31, "magnetic_order": "none", "dimensions_of_bonding": 3, "is_polar": false, "nearest_neighbours_Å": {"Mg–Br": 2.47, "Ag–Br": 2.63, "Rb–Br": 3.27}, "neighbours": {"Rb": "8 Br at 3.27 to 3.80 Å", "Ag": "4 Br (2 at 2.63 and 2 at 2.80 Å) [AgBr₄, with angles of 94, 104, 110 and 140°]", "Mg": "4 Br at 2.47 to 2.57 Å [MgBr₄ tetrahedron, angles 101 to 121°]", "Br1": "1 Mg at 2.47 Å, 1 Ag at 2.63 Å and 1 Rb at 3.27 Å", "Br2": "1 Mg at 2.48 Å, 1 Ag at 2.80 Å and 2 Rb at 3.35 and 3.45 Å", "Br3": "2 Mg at 2.54 and 2.57 Å (113° apart) and 1 Rb at 3.80 Å"}, "shortest_distances_of_other_pairs_Å": {"Rb–Ag": 3.96}, "lowest_mixture_of_other_formulas": [{"formula": "RbMgBr3", "space_group": "P6_3/mmc", "share_of_atoms": 0.5, "formation_energy_eV_per_atom": -1.848, "structure_is_by_analogy": true}, {"formula": "MgBr2", "space_group": "P-3m1", "share_of_atoms": 0.3, "formation_energy_eV_per_atom": -1.71, "structure_is_from": "the Materials Project"}, {"formula": "AgBr", "space_group": "Fm-3m", "share_of_atoms": 0.2, "formation_energy_eV_per_atom": -0.436, "structure_is_from": "the Materials Project"}], "energy_above_that_mixture_meV_per_atom": 107}, "structure": {"cell": {"a": 14.559, "b": 12.511, "c": 7.889, "beta": 111.97}, "sites": [["Rb", "4e", 0, 0.1592, 0.25], ["Ag", "4e", 0, 0.8088, 0.25], ["Mg", "8f", 0.1901, 0.436, 0.2078], ["Br", "8f", 0.1393, 0.2627, 0.0496], ["Br", "8f", 0.1263, 0.0528, 0.6608], ["Br", "8f", 0.1256, 0.4183, 0.4688]], "relaxed_in": "r²SCAN+rVV10", "before_relaxation": {"source": "a calculated one from the Alexandria database", "space_group": "C2/c", "cell": {"a": 14.492, "b": 14.589, "c": 7.887, "beta": 110.12}, "sites": [["Rb", "4e", 0, 0.1161, 0.25], ["Ag", "4e", 0, 0.7681, 0.25], ["Mg", "8f", 0.1902, 0.4257, 0.1912], ["Br", "8f", 0.1227, 0.2699, 0.0736], ["Br", "8f", 0.1259, 0.0815, 0.6972], ["Br", "8f", 0.1311, 0.4461, 0.4617]]}}, "notes_on_the_results": {"notes": ["DFT reaches this structure both by itself and after a learned potential has taken the relaxation's first steps. No distortion of lower symmetry was looked for, except any that an order of spins or orbitals brings, so the crystal may be unstable against one.", "The crystal's relaxation moved far from the starting structure.", "Through its 4 Br, Ag shares corners with 4 Mg. Through its 4 Br, Mg shares corners with 2 Ag and 2 Mg (Mg–Br–Mg 113°). That count leaves out Rb.", "No moments survive from a start with parallel spins.", "The band gap is direct, at Γ."], "on_the_method": {"known_error": "On compounds with a large volume per atom in our tests, it missed measured formation enthalpies by 0.06 eV per atom and volumes by 1.7% on average. Its competing phases and elements may have used any of our builds. Put on one zero, their energies agreed within 0.13 meV per atom in nine of ten, but about one magnetic run in fifty ended in another state."}}, "run_times": {"relaxation_and_ground_state": ["The learned potential PET-MAD, first guess at the structure, which DFT may not use (20 atoms): 11 s on 4 vCPUs (AMD EPYC).", "r²SCAN+rVV10 single point, 3 runs (20 atoms): from 12 s to 14 s (both of those: 12 k-points, spin-polarised) on 16 vCPUs (Intel Xeon), summing to 38 s.", "r²SCAN+rVV10 relaxation, 4 runs (20 atoms): from 4 s (12 k-points, 2 steps) to 32 s (12 k-points, 11 steps) on 16 vCPUs, summing to 71 s.", "r²SCAN+rVV10 single point with band energies, 2 runs (20 atoms, 18 k-points): 17 s (bands at 58 k-points) and 21 s (bands at 38 k-points) on 16 vCPUs (Intel Xeon).", "Together these used 40 vCPU-minutes."]}}